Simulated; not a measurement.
{"formula": "Zr5InSb3", "space_group": "P6_3/mcm", "property": "optical response and colour of a metal", "method": {"name": "r²SCAN", "program": "dft", "known_error": "In our tests on 21 metals, its reflectance near 633 nm missed the measured one by 4 percentage points in the median, but by 19 to 28 in copper, TiN and AuAl₂, and in an earlier test by 38 in VN."}, "notes": ["The spectrum is that of independent particles, without local fields or spin–orbit coupling. The free electrons' damping isn't calculated, but taken as 0.1 eV. The transitions between bands are smeared by 0.1 eV, and their lifetimes, which would smooth peaks and dips, are left out.", "A reflectance is a flat surface's at normal incidence, and the colour is that of its mirror reflection in daylight. They and ε are means over polarisations. The film is free-standing and has that mean ε, and the sunlight is AM1.5G. The sphere is far smaller than the wavelength, and a value for a range is a mean over photon energy.", "The lowest plasmon is taken as the first energy at which ε₁ rises through zero with an ε₂ under 2, or under 5 if that zero is sharp. The strongest peak of energy loss can lie far higher. Over 8 eV ε₁ often grazes zero, so the plasmon can be many eV wide, and another zero could have counted. Its energy hasn't been tested against measurement."], "structure": {"cell": {"a": 8.791, "c": 5.906}, "sites": [["Zr", "4d", "1/3", "2/3", 0], ["Zr", "6g", 0.2822, 0, 0.25], ["In", "2b", 0, 0, 0], ["Sb", "6g", 0.6156, 0, 0.25]], "relaxed_in": "r²SCAN", "starting_structure": "a guess, made by putting other elements into another crystal's structure, and relaxing or resizing it with learned potentials"}, "values": {"unscreened_plasma_energy_of_free_electrons_eV": 2.32, "least_unscreened_plasma_energy_over_polarisations_eV": 2.27, "polarisation_of_plasmon_and_onset": "none, as they are those of the mean ε", "lowest_plasmon_eV": 16.76, "interband_onset_eV": null, "reflectance_percent": {"450 nm": 44, "550 nm": 50, "633 nm": 56, "650 nm": 56}, "permittivity_at_633_nm": {"ε1": -1.4, "ε2": 21}, "interband_ε2": {"0.5 eV": 66, "0.75 eV": 53, "1 eV": 40, "1.25 eV": 34, "1.5 eV": 28, "2 eV": 20, "3 eV": 13, "5 eV": 13}, "plasmonic_quality_−ε1/ε2_at_633_nm": 0.07, "colour_CIELAB": {"L*": 77, "a*": 2, "b*": 6, "C*": 7}, "sunlight_absorbed_by_an_opaque_piece_percent": 44, "daylight_through_a_10_nm_film_percent": 27, "width_of_hyperbolic_range_eV": 0.0, "absorption_of_a_small_sphere_in_water_um2_per_um3": {"400 to 700 nm": 16, "700 to 1350 nm": 4.8}, "mean_interband_ε2_from_800_to_2500_nm": 43}, "ground_state": {"method": "r²SCAN", "program": "dft", "energy_above_hull_meV_per_atom": 6, "magnetic_order": "none"}, "notes_on_the_results": {"notes": ["The free electrons' plasma energy is 2.32 eV (2.3 across c and 2.4 along c). The mean ε₁ first rises through zero at 0.43 eV, but with an ε₂ of 79 that is too damped to count as a plasmon. The lowest zero that is sharp, or has little loss, is the plasmon at 16.76 eV.", "Up to 8 eV, the mean ε₂ of the transitions between bands has a local peak of 13 at 4.7 eV. It is already over 1 at 0.3 eV, the lowest energy that is looked at, so no onset is given. A clear window, in which it stays under 1 just above the plasmon, is looked for only where the plasmon lies under 5 eV.", "The absorption of a small sphere of it in water has no strong, clear peak between 0.5 and 5 eV, but rises to 39 μm² per μm³ by 5 eV. The sphere's plasmon needs ε₁ near −3.5 and a small ε₂.", "From 4.29 eV to 5.05 eV, ε₁ is negative for one polarisation and positive for another, and that is the widest of several such stretches. But to count as hyperbolic it has to be larger in size than ε₂ in both, and no such range is 0.05 eV wide. Within that stretch it comes nearest at 4.84 eV, where ε is 2.1 + 13i across c and −2.8 + 13i along c."]}, "run_times": {"this_property": ["r²SCAN single point with independent-particle optics (18 atoms, 200 k-points, 281 bands, k·p interpolation between the k-points): 3.8 min on 4 vCPUs (Intel Xeon)."]}}